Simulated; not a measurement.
{"formula": "Na2Mn(SO4)2", "space_group": "C2/c", "property": "refractive index and optical absorption", "method": {"name": "r²SCAN+U by independent particles, moved to HSE06's gap, without excitons, local fields, phonons or spin–orbit coupling", "program": "dft", "known_error": "We have no test on magnets, and in our tests on 54 other crystals with direct gaps over 1.2 eV, it missed the refractive index measured below the gap by 3% on average."}, "notes": ["In a magnet one shift for all transitions is crude, and those within an ion's own shell, which colour many such crystals, are missing.", "The onsets share the error of HSE06's gap. We have no test on such salts of divalent manganese, and in our tests on ten ionic halides without moments, to which it gave 4 to 6 eV, HSE06 was 1.1 to 2.6 eV narrower than the measured band gap.", "The remaining notes are on the crystal's structure and ground state.", "In our tests on oxides of divalent Mn or Ni, the gap in r²SCAN with a U was mostly too narrow, by up to 1.8 eV.", "r²SCAN+U can choose the wrong magnetic order, or give one to a crystal that really has none."], "values": {"refractive_index_at_long_wavelengths": 1.59, "electronic_permittivity": 2.53, "refractive_index_at_589_nm": 1.6, "refractive_index_at_589_nm_by_polarisation": {"at 4° from c": 1.6, "along b": 1.61, "nearly perpendicular to the bc plane": 1.61}, "birefringence_at_long_wavelengths": 0.01, "birefringence_at_589_nm": 0.011, "abbe_number": 74, "onset_of_direct_absorption_at_1_per_μm_eV": 6.56, "onset_above_band_gap_eV": 0.48, "onset_of_direct_absorption_at_10_per_μm_eV": 7.74, "direct_absorption_at_589_nm_per_μm": 0, "efficiency_of_an_ideal_solar_cell_0.5_μm_thick_by_direct_absorption_percent": 0.0}, "structure": {"cell": {"a": 10.067, "b": 8.132, "c": 8.676, "beta": 116.68}, "sites": [["Na", "8f", 0.137, 0.0532, 0.4404], ["Mn", "4e", 0, 0.5789, 0.25], ["S", "8f", 0.1901, 0.2865, 0.1872], ["O", "8f", 0.1111, 0.1277, 0.141], ["O", "8f", 0.1464, 0.3949, 0.0357], ["O", "8f", 0.1464, 0.2389, 0.7308], ["O", "8f", 0.1543, 0.369, 0.3173]], "relaxed_in": "r²SCAN+U (U = 1.7 eV on Mn)", "starting_structure": "a measured one from the Crystallography Open Database"}, "ground_state": {"method": "r²SCAN+U", "program": "dft", "energy_above_hull_meV_per_atom": 1, "magnetic_order": "antiferromagnetic"}, "notes_on_the_results": {"notes": ["Every transition is moved up by 1.07 eV, which makes the least direct gap 6.12 eV, as in HSE06. The band gap in HSE06 is 6.08 eV, and without phonons nothing is absorbed between the two.", "The transition across r²SCAN+U's least direct gap is forbidden or nearly so: its Kane energy 2|p|²/m is under 0.01 eV. The first transition at that point whose mean Kane energy is 1 eV or more lies 2.60 eV higher.", "Direct absorption that is under 1 per μm, but can still matter in a thick piece, begins at the least direct gap of 6.12 eV.", "Some polarisation reaches 1 per μm at 6.55 eV, and at 6.95 eV all of them do, a spread of 0.40 eV. The first polarisation lies along b and the last along b, 0° apart. In between, the strongest absorption falls back to 0.16 per μm, at 6.80 eV.", "Up to 13 eV, the mean ε₂, smoothed, has a peak of 3.5 at 11.4 eV."]}, "run_times": {"this_property": ["HSE06 single point with band energies (52 atoms, 12 k-points, bands at 6 k-points, spin-polarised): 73 s on 32 vCPUs (AMD EPYC).", "r²SCAN+U single point with independent-particle optics, 2 runs (52 atoms, 72 k-points, spin-polarised): 1.8 min (1 k-point for the optics, 112 empty bands) and 69 min (162 empty bands) on 16 vCPUs (AMD EPYC).", "Together these used 20 vCPU-hours."]}}